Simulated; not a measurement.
{"formula": "Bi4Nb2O11", "space_group": "P-1", "property": "surface energy and band edges", "of": {"face": "(0 1 0)", "termination": "BiO, with O at 0.28 Å beneath it as cut"}, "method": {"name": "r²SCAN on a slab, with HSE06 for the band edges that are marked so", "program": "dft", "known_error": "In our tests on ten faces, ionisation energies were on average 0.4 eV off in HSE06 and 0.8 in r²SCAN, and up to 1.1 and 1.7 too low (MgO), and seven faces' affinities 0.3 and 0.4 eV off on average, and up to 0.9 and 1.2; the surface energy is untested."}, "notes": ["The cut breaks 9.1 Bi–O (2.20 to 2.62 Å) and 3.0 Nb–O (1.92 Å) bonds per nm², besides 3.0 Bi–O (2.76 Å) contacts, for the two new faces together.", "The slab is bare and stoichiometric. A learned potential (PET-OMat) chose its cut and starting positions, from which r²SCAN relaxed it, with its middle held. A reconstruction may have been missed."], "caution": "Some of these results are doubtful; see the notes after them.", "values": {"surface_energy_J_per_m2": 0.56, "ionisation_energy_eV": 5.72, "electron_affinity_eV": 3.03, "ionisation_energy_hse06_eV": 6.2, "electron_affinity_hse06_eV": 2.72, "gap_at_face_eV": 2.68, "tensile_surface_stress_averaged_over_directions_N_per_m": 0.3, "outer_atoms_move_out_from_slab_middle_A": {"O": -0.16, "Bi": -0.32}}, "structure": {"cell": {"a": 6.627, "b": 7.693, "c": 9.901, "alpha": 79.13, "beta": 89.81, "gamma": 89.76}, "sites": [["Bi", "2i", 0.075, 0.0537, 0.3165], ["Bi", "2i", 0.1247, 0.551, 0.3332], ["Bi", "2i", 0.2495, 0.8715, 0.0228], ["Bi", "2i", 0.2659, 0.3763, 0.0211], ["Nb", "2i", 0.4021, 0.1932, 0.6919], ["Nb", "2i", 0.41, 0.6935, 0.6834], ["O", "2i", 0.0415, 0.0907, 0.1041], ["O", "2i", 0.1027, 0.6125, 0.1187], ["O", "2i", 0.1314, 0.6517, 0.6703], ["O", "2i", 0.1333, 0.2612, 0.6492], ["O", "2i", 0.2819, 0.8523, 0.264], ["O", "2i", 0.2804, 0.2736, 0.2618], ["O", "2i", 0.3431, 0.945, 0.7128], ["O", "2i", 0.3902, 0.1754, 0.8935], ["O", "2i", 0.4128, 0.6353, 0.9024], ["O", "2i", 0.4876, 0.4525, 0.6854], ["O", "2i", 0.4923, 0.7819, 0.5001]], "relaxed_in": "r²SCAN", "starting_structure": "a guess, made by putting other elements into another crystal's structure, and relaxing or resizing it with learned potentials", "slab": {"atoms": 102, "thickness_A": 22.7, "surface_cell": {"a": 6.63, "b": 9.9, "gamma": 90.2}}}, "ground_state": {"method": "r²SCAN", "program": "dft", "energy_above_hull_meV_per_atom": 0, "magnetic_order": "none"}, "notes_on_the_results": {"notes": ["The values leave out spin–orbit coupling, which takes the crystal's gap from 2.68 to 2.64 eV, and can move both band edges.", "Another cut of this face, which the learned potential puts about as low or lower, wasn't calculated to the end or failed a check.", "The remaining notes are on the crystal's structure and ground state.", "Without spin–orbit coupling, a wide gap in r²SCAN of an oxide of Bi is typically within about 10% of the measured edge of absorption."]}, "run_times": {"this_property": ["The learned potential PET-OMat, first guess at the structure, which DFT may not use (34 atoms): 17 s on 4 vCPUs (AMD EPYC).", "The learned potential PET-OMat, screening and relaxations of candidate slabs, 4 runs: from 2.3 min (at most 128 atoms, 1 face) to 14 min (at most 128 atoms, 13 faces) on 16 vCPUs (AMD EPYC), summing to 24 min.", "r²SCAN relaxation in a fixed cell, 7 runs (cell with vacuum): from 47 s (68 atoms, 6 k-points, 10 steps) to 1.9 min (102 atoms, 6 k-points, 13 steps) on 16 vCPUs (AMD EPYC), summing to 8.1 min.", "r²SCAN single point, 13 runs: from 11 s (34 atoms, 36 k-points) to 73 s (102 atoms, 12 k-points, cell with vacuum) on 16 vCPUs (AMD EPYC), summing to 6.6 min.", "r²SCAN single point with band energies, 4 runs: from 9 s (34 atoms, 18 k-points, bands at 1 k-point) to 2.0 min (102 atoms, 12 k-points, bands at 20 k-points, cell with vacuum) on 16 vCPUs (AMD EPYC), summing to 5.7 min.", "HSE06 single point with band energies (34 atoms, 18 k-points, bands at 2 k-points): 58 s on 16 vCPUs (AMD EPYC).", "HSE06 single point, 3 runs (68 atoms, 4 k-points, cell with vacuum): 62 s to 2.3 min each on 16 vCPUs (AMD EPYC), summing to 4.7 min.", "Together these used 13 vCPU-hours.", "These runs were for 4 cuts of its faces together."]}}